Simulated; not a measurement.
{"formula": "Sr13Al6Si8O", "space_group": "C2/m", "property": "band gap", "method": {"name": "HSE06, without phonons or spin–orbit coupling", "program": "dft", "known_error": "In our tests HSE06 closed several narrow gaps, of up to 0.3 eV, and an optical one of 0.75 eV. A zero can also be false where the real crystal has a lower symmetry."}, "notes": ["The calculation keeps the crystal's symmetry, so it could miss a gap that needs orbitals or charges to order, or atoms to pair."], "structure": {"cell": {"a": 22.861, "b": 4.833, "c": 17.538, "beta": 125.25}, "sites": [["Sr", "2a", 0, 0, 0], ["Sr", "4i", 0.3056, 0, 0.3523], ["Sr", "4i", 0.3061, 0, 0.1089], ["Sr", "4i", 0.3154, 0, 0.609], ["Sr", "4i", 0.3475, 0, 0.8843], ["Sr", "4i", 0.4974, 0, 0.1402], ["Sr", "4i", 0.4984, 0, 0.3797], ["Al", "4i", 0.0658, 0, 0.3092], ["Al", "4i", 0.0692, 0, 0.5523], ["Al", "4i", 0.0726, 0, 0.7948], ["Si", "4i", 0.13, 0, 0.2338], ["Si", "4i", 0.1325, 0, 0.965], ["Si", "4i", 0.1386, 0, 0.4834], ["Si", "4i", 0.1443, 0, 0.7282], ["O", "2b", 0, 0.5, 0]], "relaxed_in": "r²SCAN", "starting_structure": "a calculated one from the Materials Project"}, "values": {"band_gap_eV": 0.0}, "ground_state": {"method": "r²SCAN", "program": "dft", "energy_above_hull_meV_per_atom": 5, "band_gap_eV": 0.0, "magnetic_order": "none"}, "run_times": {"this_property": ["HSE06 single point with band energies (28 atoms, 12 k-points, bands at 3 k-points): 3.0 min on 32 vCPUs (AMD EPYC)."]}}